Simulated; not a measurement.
{"formula": "TlCo3O6", "space_group": "C2/m", "property": "electric field gradients and quadrupole couplings", "method": {"name": "r²SCAN+U (U = 2.3 eV on Co)", "program": "dft", "known_error": "In our tests on 74 crystals, none a known magnet or with a U, 83 quadrupole couplings lay typically 10% from the measured ones, but small ones can be far off, and in four salts with nearly degenerate d orbitals Fe's Mössbauer splittings were mostly 1.6 to 3 times too large."}, "notes": ["The gradients are for atoms at rest. Vzz is the tensor's principal value of largest size. A coupling is the size of eQVzz/h, for the isotope's tabulated quadrupole moment Q (Stone, IAEA, INDC(NDS)-0833, 2021). A site's number counts its element's sites in the structure's order.", "Spin–orbit coupling is left out, which can move the gradients at and beside Tl. In our tests it moved some heavy elements' by next to nothing, and Bi's in Bi₂Se₃ by over half.", "We haven't compared a gradient at Tl with measurement, so the known error doesn't cover it.", "The remaining notes are on the crystal's structure and ground state.", "In a compound of low-spin Fe, Co or Ni without moments, the gap in r²SCAN+U can be too wide as well as too narrow."], "caution": "Some of these results are doubtful; see the notes after them.", "structure": {"cell": {"a": 4.865, "b": 8.405, "c": 5.675, "beta": 107.53}, "sites": [["Tl", "2a", 0, 0, 0], ["Co", "2d", 0, 0.5, 0.5], ["Co", "4h", 0, 0.1662, 0.5], ["O", "4i", 0.2221, 0, 0.6849], ["O", "8j", 0.2369, 0.3384, 0.6851]], "relaxed_in": "r²SCAN+U (U = 2.3 eV on Co)", "starting_structure": "a calculated one, made by putting other elements into a structure from the Materials Project or the Crystallography Open Database and relaxing it with the learned potential PET-OMat"}, "values": {"sites": {"Tl": {"Vzz_1e21_V_per_m2": -22.7, "asymmetry": 0.36}, "Co1": {"Vzz_1e21_V_per_m2": 5.32, "asymmetry": 0.19, "Vzz_axis": "towards a neighbouring O", "isotope": "59Co", "quadrupole_coupling_size_MHz": 54.1, "highest_NQR_line_MHz": 11.5}, "Co2": {"Vzz_1e21_V_per_m2": -2.94, "asymmetry": 0.08, "Vzz_axis": "towards a neighbouring O", "isotope": "59Co", "quadrupole_coupling_size_MHz": 29.8, "highest_NQR_line_MHz": 6.38}, "O1": {"Vzz_1e21_V_per_m2": 3.0, "asymmetry": 0.87, "isotope": "17O", "quadrupole_coupling_size_MHz": 1.85, "highest_NQR_line_MHz": 0.501}, "O2": {"Vzz_1e21_V_per_m2": 4.3, "asymmetry": 0.54, "isotope": "17O", "quadrupole_coupling_size_MHz": 2.66, "highest_NQR_line_MHz": 0.76}}}, "ground_state": {"method": "r²SCAN+U", "program": "dft", "energy_above_hull_meV_per_atom": 44, "magnetic_order": "none"}, "notes_on_the_results": {"notes": ["By Löwdin's projections, Co1's d orbitals hold 7.28 electrons, and dxy + dx²−y² − (dxz + dyz)/2 − dz² is +0.04, with z along the axis of Vzz; Co2's d orbitals hold 7.29 electrons, and dxy + dx²−y² − (dxz + dyz)/2 − dz² is −0.02, with z along the axis of Vzz. These counts move charge from anions to cations, so they compare only between sites with like neighbours, and to about 0.03 electron. A positive imbalance makes Vzz more positive, but uneven p orbitals, which aren't counted, often outweigh it.", "Where the asymmetry is near 1, Vzz's sign and axis say little."]}, "run_times": {"this_property": ["r²SCAN+U single point with electric field gradients (10 atoms, 360 k-points): 54 s on 4 vCPUs (Intel Xeon).", "r²SCAN+U single point (10 atoms, 360 k-points): 46 s on 4 vCPUs (Intel Xeon).", "Together these used 6.7 vCPU-minutes."]}}